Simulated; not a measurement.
{"formula": "Au2TiAl", "space_group": "Fm-3m", "property": "optical response and colour of a metal", "method": {"name": "r²SCAN", "program": "dft", "known_error": "In our tests on 21 metals, its reflectance near 633 nm missed the measured one by 4 percentage points in the median, but by 19 to 28 in copper, TiN and AuAl₂, and in an earlier test by 38 in VN."}, "notes": ["The spectrum is that of independent particles, without local fields or spin–orbit coupling. The free electrons' damping isn't calculated, but taken as 0.1 eV. The transitions between bands are smeared by 0.1 eV, and their lifetimes, which would smooth peaks and dips, are left out.", "A reflectance is a flat surface's at normal incidence, and the colour is that of its mirror reflection in daylight. They and ε are means over polarisations. The film is free-standing and has that mean ε, and the sunlight is AM1.5G. The sphere is far smaller than the wavelength, and a value for a range is a mean over photon energy. The dip is the lowest clear local minimum from 390 to 750 nm, and its place is only rough.", "r²SCAN puts the filled d bands of Au too high, so any transitions from them begin too low, in a true metal by some tenths of an eV.", "The lowest plasmon is taken as the first energy at which ε₁ rises through zero with an ε₂ under 2, or under 5 if that zero is sharp. The strongest peak of energy loss can lie far higher. Over 8 eV ε₁ often grazes zero, so the plasmon can be many eV wide, and another zero could have counted. Its energy hasn't been tested against measurement."], "values": {"unscreened_plasma_energy_of_free_electrons_eV": 4.61, "lowest_plasmon_eV": 11.7, "interband_onset_eV": null, "reflectance_percent": {"450 nm": 57, "550 nm": 40, "633 nm": 40, "650 nm": 41}, "permittivity_at_633_nm": {"ε1": 5.1, "ε2": 12}, "dip_in_reflectance": {"wavelength_nm": 570, "reflectance_percent": 39}, "interband_ε2": {"0.5 eV": 23, "0.75 eV": 28, "1 eV": 28, "1.25 eV": 26, "1.5 eV": 16, "2 eV": 12, "3 eV": 14, "5 eV": 8.6}, "colour_CIELAB": {"L*": 70, "a*": 4, "b*": -14, "C*": 14}, "sunlight_absorbed_by_an_opaque_piece_percent": 48, "daylight_through_a_10_nm_film_percent": 32, "absorption_of_a_small_sphere_in_water_um2_per_um3": {"400 to 700 nm": 12, "700 to 1350 nm": 7.2}, "mean_interband_ε2_from_800_to_2500_nm": 25}, "structure": {"cell": {"a": 6.412}, "sites": [["Au", "8c", 0.25, 0.25, 0.25], ["Ti", "4a", 0, 0, 0], ["Al", "4b", 0.5, 0.5, 0.5]], "relaxed_in": "r²SCAN", "starting_structure": "a calculated one from the Materials Project"}, "ground_state": {"method": "r²SCAN", "program": "dft", "energy_above_hull_meV_per_atom": 38, "magnetic_order": "none"}, "notes_on_the_results": {"notes": ["The mean ε₁ first rises through zero at 1.62 eV, but with an ε₂ of 15 that is too damped to count as a plasmon. The lowest zero that is sharp, or has little loss, is the plasmon at 11.70 eV.", "Up to 8 eV, the mean ε₂ of the transitions between bands has local peaks of 29 at 0.9 eV, 26 at 2.7 eV, 15 at 4.3 eV and 12 at 5.5 eV. It is already over 1 at 0.3 eV, the lowest energy that is looked at, so no onset is given. A clear window, in which it stays under 1 just above the plasmon, is looked for only where the plasmon lies under 5 eV.", "Between 0.5 and 5 eV, a small sphere of it in water absorbs with its most prominent peak at 4.87 eV, where its cross-section for each volume is 58 μm² per μm³ and ε is −1.6 + 8.7i. The sphere's plasmon needs ε₁ near −3.5 and a small ε₂."]}, "run_times": {"this_property": ["r²SCAN single point with independent-particle optics (4 atoms, 1,024 k-points, 26 empty bands): 27 s on 4 vCPUs (AMD EPYC)."]}}